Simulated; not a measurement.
{"formula": "BaScIn", "space_group": "P4/nmm", "property": "orbital make-up of the electronic states", "method": {"name": "r²SCAN, with Löwdin's projections of the states", "program": "our DFT code", "known_error": "In our tests on 61 crystals, our DFT code and VASP agreed within 0.05 eV on a centre and 1 point on a share nine times in ten, but another choice of orbitals often changes a share by 10 to 60% of itself, and typically moves a centre by 0.1 eV, or by 0.3 for an early metal's d and 0.7 for a metal's p."}, "notes": ["Our DFT code projects the states on free atoms' orbitals, made orthogonal by Löwdin's method, and our own script averages over energy, so counts and shares are approximate.", "A shell's centre is the mean energy of the middle 80% of its filled states, over all its element's atoms, and its marks are the means around their 10% and 90% points. Its count includes its share of the bonds, so a formally empty shell has one too.", "Energies are from the Fermi level, and states are counted down to −17 eV. A shell may have gaps between its marks, so its centre is a mean and needn't be a level. Weight in a distant band can pull a mark far out, and the centre too.", "Densities of states are of both spins, and are converged to about 5%, except beside narrow peaks and in dips. Those at the Fermi level are averaged over about 0.1 eV, so beside a steep edge they take in its tail.", "The rest of the states lies in shells that aren't named, such as most elements' outer s, or in no orbital, as between the atoms. Most metals' empty p shells aren't projected on, so their neighbours' counts and shares take in part of that weight.", "The empty d shell of Ba is projected on for the shares, and not for the counts.", "The d shells of Ba and Sc are wide enough to take in part of the neighbours' states, so their weight in the filled states and at the Fermi level can be too high.", "These states are calculated without spin–orbit coupling, which would split Ba 5p and In 5p."], "caution": "Some of these results are doubtful; see the notes after them.", "structure": {"origin_choice": 2, "cell": {"a": 5.139, "c": 7.97}, "sites": [["Ba", "2c", 0.25, 0.25, 0.3518], ["Sc", "2a", 0.75, 0.25, 0], ["In", "2c", 0.25, 0.25, 0.8075]], "relaxed_in": "r²SCAN", "starting_structure": "a calculated one from the Alexandria database"}, "values": {"filled_shells": {"Ba 5p": {"electrons_per_atom": 6.0, "centre_eV": -14.06, "lower_mark_eV": -14.2, "upper_mark_eV": -13.8}, "Sc 3d": {"electrons_per_atom": 1.6, "centre_eV": -0.88, "lower_mark_eV": -3.7, "upper_mark_eV": -0.2}, "In 5s": {"electrons_per_atom": 1.4, "centre_eV": -5.13, "lower_mark_eV": -5.8, "upper_mark_eV": -3.8}, "In 5p": {"electrons_per_atom": 3.4, "centre_eV": -0.92, "lower_mark_eV": -2.2, "upper_mark_eV": -0.2}}, "states_at_the_fermi_level_per_eV_per_atom": 0.049, "mean_states_per_eV_per_atom_in_ranges_from_the_fermi_level": {"−1.5 to 0 eV": 0.95, "−0.3 to 0 eV": 1.01, "0 to 0.3 eV": 0.055, "0 to 1.5 eV": 1.09}, "shares_at_the_fermi_level_percent": {"In 5p": 58, "Sc 3d": 24, "Ba 5d": 13, "the rest": 5}, "states_at_the_fermi_level_per_eV_per_atom_of_its_element": {"Ba 5d": 0.019, "Sc 3d": 0.035, "In 5s": 0.0, "In 5p": 0.084}}, "ground_state": {"method": "r²SCAN", "program": "our DFT code", "energy_above_hull_meV_per_atom": 14, "magnetic_order": "none"}, "notes_on_the_results": {"notes": ["Averaged over about 0.1 eV, the curve that gives the ranges' means has 0.180 at its own Fermi level, so the figures at the Fermi level depend much on how the states are smeared and sampled.", "Within 1.5 eV of the Fermi level the density of states, per eV and atom and averaged over about 0.1 eV, is highest (2.35) at +1.45 eV. Within 1.5 eV of the Fermi level it is lowest (0.033) at +0.10 eV.", "The remaining notes are on the crystal's structure and ground state.", "The ground state's bands, in r²SCAN, touch or overlap only slightly, and that functional can close a real gap."]}, "run_times": {"this_property": ["Our DFT code, r²SCAN single point with density of states, 2 runs (6 atoms, 245 k-points, 1,521-point k-mesh for the density of states): 40 to 41 s each on 4 vCPUs (AMD EPYC).", "Of these, the runs added for the analysis of the shells (methods run: r²SCAN) used 2.7 vCPU-minutes.", "Of these, the runs added for the analysis of the Fermi level (methods run: r²SCAN) used 2.7 vCPU-minutes.", "A calculation may also rest on runs that weren't added for it."]}}